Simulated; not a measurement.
{"material": "amorphous SiO₂/largely crystalline HfO₂ with an oxide layer of 50% Mg and 50% U", "family": "dipole layers between amorphous silica and largely crystalline hafnia", "design": {"dopant": "U", "codopant": "Mg", "share": 50}, "added_cations_1e14_per_cm2": {"Mg": 3.63, "U": 3.63}, "method": "Learned potentials made this structure. NEP89 quenched the two films, and PET-MAD relaxed them, and then, with every mass set to 25 u, melted the middle of the stack at 5000 K, held it at 3200 K for 4.5 ps, cooled it to 1400 K in 9 ps and then to 100 K, and relaxed it. r²SCAN at 500 eV (PAW, Γ point, dipole correction) then relaxed it for up to 12 steps, towards 0.12 eV/Å. Atoms tagged 0 stayed where the potentials put them, and those tagged 2 moved as one body. The undoped stacks' and crystalline oxides' values were calculated beforehand in the DFT code, with the same PAW files. A threshold shift is the vacuum step of a blank, which is the same stack with a layer of HfO₂, less this stack's.", "check_against_measurements": "This method missed its check: for six elements, differences between mean shifts were 0.32 V off, where 0.25 was allowed and predicting no change gives 0.44. That supports a large change's direction, and not its size. The other quantities are unchecked. No measured shift was compared for U.", "limits": "There is no silicon channel, gate metal or fixed charge, and the layer was put at the interface by hand. The potentials have no explicit long-range electrostatics. PET-MAD's energies favour large dipoles more than r²SCAN's do, so it probably exaggerates differences between layers. The slab's free faces can set its gap. The melt's height is fixed by an assumed volume for each oxide, which the added thickness mostly repeats.", "note": "This is one small glass. Its step scatters from glass to glass by 0.6 to 1.2 V, depending on the layer, so only the mean of many is a prediction. A state's shares are as the DFT code divides it among the atoms, and another division would give other shares.", "zero_of_the_shifts": "The blank only adds HfO₂ to HfO₂, which should shift nothing, yet its vacuum step lies 0.26 ± 0.05 V from that of the stack with no layer, for an unknown cause. So the zero of these shifts is unsure by about that much, and those from the blank were mostly more negative than the measured ones.", "threshold_shift_of_all_cells_V": {"mean": -0.366, "standard_error": 0.068, "cells": 126, "mean_from_the_stack_with_no_layer": -0.092}, "left_out_of_the_mean_because": "the gap was under 0.2 eV", "r2SCAN": {"vacuum_step_hafnia_less_silica_eV": -3.73, "slab_gap_eV": 0.061, "highest_filled_state_shares": {"Si": 0.03, "O": 0.95, "Hf": 0.0, "Mg": 0.02, "U": 0.0}, "lowest_empty_state_shares": {"Si": 0.0, "O": 0.15, "Hf": 0.01, "Mg": 0.0, "U": 0.83}, "threshold_shift_V": 2.036, "largest_force_left_eV_per_angstrom": 0.099, "dopants": {"Mg": {"effective_coordination_number": 3.93, "oxygen_bond_angstrom": 1.999, "share_of_its_oxygens_on_Si": 0.47, "share_of_its_oxygens_on_Hf": 0.4}, "U": {"effective_coordination_number": 4.48, "oxygen_bond_angstrom": 2.009, "share_of_its_oxygens_on_Si": 0.15, "share_of_its_oxygens_on_Hf": 0.65}}, "Si_O_Si_bridges": 40, "oxygens_on_one_Si": 16, "O_O_bonds": 0}, "structure_from_the_learned_potentials": {"cell_angstrom": [10.5, 10.5, 29.0], "elements": "Si O O O O O Si O O O O O Si Si O Si O O O Si O O O Si O Si Si Si O O Si Si O Si Si Si O O O Si Si O Si O O Si O O O O O Si O Si O O O O Si O Si O Si O O O O O O O O O O O O O O O Hf Hf O O O O O Hf Hf Hf Hf O O O O O O O Hf O Hf Hf O Hf O Hf Hf O O O O O Hf O O O O O O Hf O O O Hf O O Hf Hf O Hf O O Hf O Hf Hf O Hf O O O O O O Hf Hf O O O O O O Mg U O U U O O O O O O O Mg O U Mg O Mg", "tags": "110111110011111110000100100001110110001000001000001010101010001011100111111222121221212111212211212222212221112112122112121111122212212211122211111111111111111111111111", "positions_angstrom": [[0.503, 1.273, 11.324], [0.848, 5.157, 16.819], [5.498, 1.942, 7.569], [7.849, 6.01, 14.69], [10.396, 1.792, 9.932], [3.556, 8.008, 9.585], [2.498, 6.81, 9.234], [0.431, 3.875, 14.588], [8.62, 5.064, 6.47], [3.021, 6.167, 7.776], [2.353, 6.82, 14.27], [7.53, 3.459, 14.167], [4.865, 8.598, 10.276], [7.756, 2.078, 15.095], [7.142, 8.398, 13.368], [4.564, 3.787, 16.337], [7.166, 0.804, 14.27], [2.45, 4.68, 5.567], [6.457, 4.384, 7.798], [3.416, 8.642, 6.031], [3.221, 0.674, 7.209], [8.292, 5.887, 8.94], [1.993, 8.897, 6.826], [6.089, 3.212, 6.747], [1.968, 3.658, 18.804], [8.752, 9.887, 7.092], [2.376, 6.126, 6.261], [6.188, 8.374, 7.582], [5.011, 3.895, 5.744], [3.924, 1.7, 9.7], [5.9, 7.362, 12.943], [3.647, 0.911, 11.084], [9.232, 0.253, 5.792], [7.531, 4.961, 13.428], [3.766, 1.669, 14.009], [0.744, 7.982, 7.353], [3.233, 3.182, 7.562], [9.786, 8.64, 7.264], [1.067, 7.566, 8.884], [7.53, 5.58, 7.586], [8.826, 3.444, 6.371], [0.48, 1.343, 7.41], [0.002, 1.269, 5.85], [3.533, 9.895, 5.0], [4.794, 8.079, 13.948], [3.462, 3.5, 5.963], [7.404, 2.807, 5.899], [4.726, 8.61, 6.964], [8.807, 0.345, 8.411], [3.287, 2.171, 5.056], [9.046, 8.076, 11.213], [3.953, 1.818, 8.111], [8.485, 5.069, 12.197], [2.821, 0.724, 5.603], [2.296, 5.892, 10.495], [9.991, 2.781, 5.443], [4.38, 2.702, 15.116], [9.069, 2.975, 7.913], [7.212, 5.526, 16.076], [6.768, 6.92, 7.163], [9.789, 1.638, 8.47], [0.836, 6.633, 6.423], [1.341, 3.139, 13.463], [7.237, 9.408, 6.918], [4.492, 10.027, 10.991], [8.451, 4.68, 16.701], [0.458, 2.596, 12.246], [3.229, 7.18, 5.35], [1.272, 0.677, 5.089], [10.091, 0.093, 11.962], [4.447, 3.059, 17.841], [6.048, 8.702, 9.17], [6.864, 3.649, 18.605], [6.611, 0.108, 18.577], [1.054, 1.739, 19.989], [10.128, 5.358, 23.951], [2.07, 5.364, 23.99], [7.638, 3.616, 22.182], [5.1, 0.232, 19.866], [0.922, 0.108, 23.57], [9.066, 8.946, 20.294], [10.165, 3.607, 21.993], [2.072, 8.857, 23.99], [2.702, 8.853, 16.305], [4.872, 5.37, 23.932], [10.18, 3.581, 16.414], [3.503, 8.862, 22.455], [0.2, 3.665, 20.024], [2.247, 5.644, 18.189], [4.171, 1.73, 12.416], [4.874, 1.869, 23.933], [1.164, 8.968, 20.148], [10.164, 7.11, 21.994], [4.913, 7.114, 21.973], [9.045, 7.072, 18.497], [6.241, 1.904, 20.194], [8.756, 5.365, 22.478], [3.803, 5.25, 20.208], [8.755, 1.866, 22.477], [0.923, 7.11, 23.572], [7.641, 7.117, 22.182], [6.163, 0.118, 23.565], [4.872, 8.867, 23.929], [2.511, 8.872, 18.567], [0.924, 3.609, 23.572], [2.384, 0.11, 22.172], [4.912, 3.613, 21.977], [1.197, 2.16, 16.816], [9.119, 5.256, 20.406], [3.772, 0.11, 18.291], [6.165, 3.616, 23.565], [6.333, 5.537, 19.932], [3.744, 1.87, 20.192], [7.312, 5.367, 23.995], [7.173, 2.051, 16.607], [2.387, 3.613, 22.175], [10.128, 8.866, 23.949], [6.066, 9.695, 14.591], [2.145, 1.819, 14.075], [2.074, 1.859, 23.99], [3.914, 8.901, 20.276], [6.165, 7.117, 23.562], [1.191, 10.432, 18.073], [6.454, 8.272, 19.341], [4.947, 6.988, 19.889], [8.031, 5.271, 18.726], [1.193, 7.39, 18.202], [3.504, 1.862, 22.458], [7.315, 1.869, 24.0], [7.637, 0.119, 22.183], [5.25, 3.654, 19.807], [7.312, 8.869, 23.996], [3.503, 5.365, 22.457], [10.293, 0.093, 19.83], [2.384, 7.112, 22.17], [8.755, 8.868, 22.476], [6.937, 6.564, 17.285], [3.721, 7.138, 18.316], [8.988, 1.769, 20.367], [4.911, 0.116, 21.976], [10.132, 1.859, 23.946], [10.163, 0.106, 21.991], [10.447, 7.296, 19.89], [7.715, 1.808, 18.616], [5.432, 7.614, 11.424], [5.872, 4.638, 15.984], [6.199, 9.118, 16.401], [9.521, 3.449, 18.451], [1.058, 5.544, 19.939], [2.036, 0.743, 11.166], [1.96, 6.045, 12.345], [7.681, 8.739, 17.864], [8.858, 9.007, 16.44], [2.455, 1.775, 18.321], [9.853, 8.681, 12.795], [2.204, 8.889, 12.636], [0.254, 9.401, 14.489], [4.187, 0.153, 14.481], [0.16, 6.951, 12.9], [9.156, 0.358, 18.153], [6.082, 5.745, 13.059], [9.368, 1.852, 15.439], [10.164, 0.159, 16.342], [3.334, 4.83, 16.462], [2.593, 8.792, 14.424], [8.786, 6.128, 10.667], [2.379, 4.331, 13.199], [1.959, 5.157, 15.099]]}, "structure_after_r2SCAN": {"cell_angstrom": [10.5, 10.5, 29.0], "elements": "Si O O O O O Si O O O O O Si Si O Si O O O Si O O O Si O Si Si Si O O Si Si O Si Si Si O O O Si Si O Si O O Si O O O O O Si O Si O O O O Si O Si O Si O O O O O O O O O O O O O O O Hf Hf O O O O O Hf Hf Hf Hf O O O O O O O Hf O Hf Hf O Hf O Hf Hf O O O O O Hf O O O O O O Hf O O O Hf O O Hf Hf O Hf O O Hf O Hf Hf O Hf O O O O O O Hf Hf O O O O O O Mg U O U U O O O O O O O Mg O U Mg O Mg", "tags": "110111110011111110000100100001110110001000001000001010101010001011100111111222121221212111212211212222212221112112122112121111122212212211122211111111111111111111111111", "positions_angstrom": [[0.555, 1.092, 11.256], [0.939, 4.813, 16.814], [5.498, 1.942, 7.569], [7.901, 5.746, 14.632], [10.422, 1.727, 9.934], [3.538, 7.929, 9.63], [2.469, 6.762, 9.222], [0.499, 3.637, 14.556], [8.62, 5.064, 6.47], [3.021, 6.167, 7.776], [2.386, 6.591, 14.246], [7.61, 3.194, 14.092], [4.879, 8.484, 10.267], [7.859, 1.807, 14.997], [7.197, 8.138, 13.3], [4.655, 3.507, 16.282], [7.255, 0.523, 14.2], [2.45, 4.68, 5.567], [6.457, 4.384, 7.798], [3.416, 8.642, 6.031], [3.221, 0.674, 7.209], [8.294, 5.86, 8.945], [1.993, 8.897, 6.826], [6.089, 3.212, 6.747], [2.085, 3.32, 18.771], [8.752, 9.887, 7.092], [2.376, 6.126, 6.261], [6.188, 8.374, 7.582], [5.011, 3.895, 5.744], [3.969, 1.624, 9.699], [5.938, 7.115, 12.857], [3.706, 0.787, 11.042], [9.232, 0.253, 5.792], [7.597, 4.712, 13.349], [3.837, 1.439, 13.952], [0.744, 7.982, 7.353], [3.233, 3.182, 7.562], [9.786, 8.64, 7.264], [1.061, 7.556, 8.889], [7.53, 5.58, 7.586], [8.826, 3.444, 6.371], [0.48, 1.343, 7.41], [0.002, 1.269, 5.85], [3.533, 9.895, 5.0], [4.836, 7.821, 13.888], [3.462, 3.5, 5.963], [7.404, 2.807, 5.899], [4.726, 8.61, 6.964], [8.807, 0.345, 8.411], [3.287, 2.171, 5.056], [9.097, 7.886, 11.189], [3.953, 1.818, 8.111], [8.583, 4.839, 12.148], [2.821, 0.724, 5.603], [2.226, 5.791, 10.444], [9.991, 2.781, 5.443], [4.485, 2.428, 15.071], [9.069, 2.975, 7.913], [7.291, 5.251, 16.019], [6.768, 6.92, 7.163], [9.789, 1.638, 8.47], [0.836, 6.633, 6.423], [1.405, 2.897, 13.427], [7.237, 9.408, 6.918], [4.537, 9.898, 11.028], [8.547, 4.42, 16.64], [0.46, 2.336, 12.28], [3.229, 7.18, 5.35], [1.272, 0.677, 5.089], [10.206, -0.168, 11.848], [4.554, 2.775, 17.783], [6.05, 8.664, 9.176], [6.98, 3.328, 18.557], [6.722, -0.193, 18.426], [1.183, 1.403, 19.948], [10.263, 5.008, 23.871], [2.206, 5.014, 23.91], [7.774, 3.266, 22.102], [5.25, -0.153, 19.771], [1.058, -0.241, 23.491], [9.182, 8.624, 20.226], [10.3, 3.258, 21.914], [2.207, 8.508, 23.91], [2.776, 8.591, 16.242], [5.007, 5.02, 23.852], [10.252, 3.274, 16.35], [3.638, 8.513, 22.376], [0.301, 3.331, 19.946], [2.366, 5.309, 18.14], [4.23, 1.596, 12.384], [5.009, 1.52, 23.854], [1.273, 8.639, 20.051], [10.3, 6.76, 21.914], [5.048, 6.765, 21.894], [9.132, 6.767, 18.443], [6.357, 1.543, 20.097], [8.891, 5.016, 22.398], [3.929, 4.914, 20.123], [8.89, 1.516, 22.398], [1.058, 6.761, 23.493], [7.776, 6.768, 22.103], [6.299, -0.232, 23.486], [5.007, 8.517, 23.85], [2.633, 8.531, 18.465], [1.059, 3.26, 23.493], [2.52, -0.24, 22.092], [5.048, 3.263, 21.898], [1.314, 1.879, 16.785], [9.239, 4.899, 20.324], [3.903, -0.224, 18.213], [6.3, 3.267, 23.485], [6.455, 5.228, 19.864], [3.873, 1.502, 20.114], [7.447, 5.018, 23.915], [7.309, 1.786, 16.526], [2.522, 3.263, 22.096], [10.263, 8.516, 23.87], [6.119, 9.434, 14.493], [2.22, 1.596, 14.065], [2.209, 1.509, 23.91], [3.999, 8.555, 20.202], [6.3, 6.768, 23.483], [1.329, 10.146, 18.026], [6.507, 8.045, 19.314], [5.074, 6.671, 19.805], [8.132, 4.958, 18.663], [1.305, 7.053, 18.125], [3.639, 1.513, 22.378], [7.45, 1.519, 23.92], [7.772, -0.231, 22.104], [5.373, 3.317, 19.739], [7.447, 8.519, 23.916], [3.638, 5.015, 22.378], [10.409, -0.238, 19.755], [2.519, 6.763, 22.091], [8.89, 8.519, 22.397], [7.0, 6.277, 17.249], [3.841, 6.807, 18.233], [9.119, 1.43, 20.282], [5.047, -0.234, 21.897], [10.267, 1.51, 23.867], [10.298, -0.244, 21.911], [10.569, 6.968, 19.81], [7.837, 1.495, 18.521], [5.456, 7.436, 11.366], [5.964, 4.354, 15.941], [6.351, 8.831, 16.298], [9.616, 3.099, 18.375], [1.171, 5.215, 19.881], [2.096, 0.603, 11.13], [2.006, 5.825, 12.292], [7.773, 8.439, 17.785], [8.959, 8.636, 16.358], [2.565, 1.435, 18.272], [9.879, 8.491, 12.752], [2.18, 8.642, 12.582], [0.35, 9.186, 14.476], [4.247, -0.092, 14.397], [0.21, 6.774, 12.814], [9.278, 0.008, 18.05], [6.151, 5.5, 12.969], [9.473, 1.555, 15.332], [10.217, -0.181, 16.189], [3.423, 4.546, 16.398], [2.62, 8.56, 14.354], [8.915, 5.931, 10.635], [2.427, 4.097, 13.144], [2.022, 4.906, 15.057]]}, "run_times": ["melt and quench of 2 cells with the learned potential PET-MAD, 64 runs (168 atoms): 2,465 to 4,937 s each on 4 vCPUs (AMD EPYC, Intel Xeon).", "r²SCAN relaxation, 128 runs (168 atoms): 427 to 2,432 s each on 16 vCPUs (AMD EPYC, Intel Xeon).", "HSE06 single point, 4 runs (168 atoms): 837 to 1,033 s each on 16 vCPUs (AMD EPYC)."]}